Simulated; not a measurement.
{"formula": "MnIrAl2", "space_group": "I4/mmm", "property": "optical response and colour of a metal", "method": {"name": "r²SCAN", "program": "dft", "known_error": "In our tests on 21 metals, its reflectance near 633 nm missed the measured one by 4 percentage points in the median, but by 19 to 28 in copper, TiN and AuAl₂, and in an earlier test by 38 in VN."}, "notes": ["The spectrum is that of independent particles, without local fields or spin–orbit coupling. The free electrons' damping isn't calculated, but taken as 0.1 eV. The transitions between bands are smeared by 0.1 eV, and their lifetimes, which would smooth peaks and dips, are left out.", "A reflectance is a flat surface's at normal incidence, and the colour is that of its mirror reflection in daylight. They and ε are means over polarisations. The film is free-standing and has that mean ε, and the sunlight is AM1.5G. The sphere is far smaller than the wavelength, and a value for a range is a mean over photon energy.", "These are the figures of the magnetic order that is given, and can change much with that order. The plasma energy and colour can be far off if the moments are false.", "The lowest plasmon is taken as the first energy at which ε₁ rises through zero with an ε₂ under 2, or under 5 if that zero is sharp. The strongest peak of energy loss can lie far higher. Over 8 eV ε₁ often grazes zero, so the plasmon can be many eV wide, and another zero could have counted. Its energy hasn't been tested against measurement.", "The remaining notes are on the crystal's structure and ground state.", "r²SCAN can give a metal moments that are too large, or that the real one lacks, and can choose the wrong order."], "values": {"unscreened_plasma_energy_of_free_electrons_eV": 3.94, "least_unscreened_plasma_energy_over_polarisations_eV": 3.59, "polarisation_of_plasmon_and_onset": "across c", "lowest_plasmon_eV": 20.19, "interband_onset_eV": null, "reflectance_percent": {"450 nm": 45, "550 nm": 53, "633 nm": 51, "650 nm": 52}, "permittivity_at_633_nm": {"ε1": 7.7, "ε2": 20}, "interband_ε2": {"0.5 eV": 24, "0.75 eV": 29, "1 eV": 23, "1.25 eV": 20, "1.5 eV": 19, "2 eV": 20, "3 eV": 14, "5 eV": 8.3}, "colour_CIELAB": {"L*": 78, "a*": -5, "b*": 6, "C*": 8}, "sunlight_absorbed_by_an_opaque_piece_percent": 47, "daylight_through_a_10_nm_film_percent": 20, "width_of_hyperbolic_range_eV": 0.0, "absorption_of_a_small_sphere_in_water_um2_per_um3": {"400 to 700 nm": 15, "700 to 1350 nm": 5.3}, "mean_interband_ε2_from_800_to_2500_nm": 23}, "structure": {"cell": {"a": 4.049, "c": 6.674}, "sites": [["Mn", "2a", 0, 0, 0], ["Ir", "2b", 0, 0, 0.5], ["Al", "4d", 0, 0.5, 0.25]], "relaxed_in": "r²SCAN", "starting_structure": "a calculated one from the Alexandria database"}, "ground_state": {"method": "r²SCAN", "program": "dft", "energy_above_hull_meV_per_atom": 29, "magnetic_order": "antiferromagnetic"}, "notes_on_the_results": {"notes": ["The free electrons' plasma energy is 3.94 eV (4.1 across c and 3.6 along c). The plasmon is given for light polarised across c, where the crystal conducts best. That polarisation's ε₁ first rises through zero at 1.03 eV, but with an ε₂ of 26 that is too damped to count as a plasmon. The lowest zero that is sharp, or has little loss, is the plasmon at 20.19 eV.", "Up to 8 eV, the mean ε₂ of the transitions between bands has local peaks of 29 at 0.7 eV and 25 at 2.3 eV. For light polarised across c, the ε₂ of the transitions between bands is already over 1 at 0.3 eV, the lowest energy that is looked at, so no onset is given. A clear window, in which it stays under 1 just above the plasmon, is looked for only where the plasmon lies under 5 eV.", "At 633 nm, depending on the polarisation, it reflects 50% across c and 53% along c, a contrast of 3 points.", "The absorption of a small sphere of it in water has no strong, clear peak between 0.5 and 5 eV, but rises to 41 μm² per μm³ by 5 eV. The sphere's plasmon needs ε₁ near −3.5 and a small ε₂.", "From 2.65 eV to 4.78 eV, ε₁ is negative for one polarisation and positive for another, and that is the widest of several such stretches. But to count as hyperbolic it has to be larger in size than ε₂ in both, and no such range is 0.05 eV wide. Within that stretch it comes nearest at 3.44 eV, where ε is 2.8 + 9.6i across c and −6.4 + 13i along c.", "The remaining notes are on the crystal's structure and ground state.", "The crystal's relaxation began in space group Fm-3m with 4 atoms in the primitive cell, and didn't keep that symmetry."]}, "run_times": {"this_property": ["r²SCAN single point with independent-particle optics (8 atoms, 810 k-points, 405-point k-mesh for the optics, 94 bands, k·p interpolation between the k-points, spin-polarised): 53 s on 4 vCPUs (AMD EPYC)."]}}